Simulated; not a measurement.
{"material": "amorphous Sc₂O₃", "defect": "C in place of O", "method": "These results are calculated by density functional theory, in the hybrid HSE06 unless a key names another functional. The film is modelled by 6 periodic cells, with no surface, which were chosen from 11 for a low energy and a wide gap. First the learned potential PET-MAD-S 1.6 quenched them from the melt at about 300 K/ps, with springs to keep hot anions from pairing. r²SCAN then aged each by keeping whichever of over 100 local disturbances lowered it, and r²SCAN+rVV10 relaxed it to zero stress. Plain r²SCAN then relaxed its atoms once more. Each site is a random O atom of a cell. The film only relaxes about the defect, and isn't melted or annealed with it, so an impurity that was there during growth may be bonded otherwise. Our plane-wave PAW DFT code relaxed each charge at fixed volume and spin, first in r²SCAN (500 eV) from distorted starts and from the neighbouring charges' structures, and then in HSE06 (450 eV) from the best of those, at Γ. Spin–orbit coupling and zero-point motion are left out. Charged cells have Kumagai and Oba's correction, and vertical levels that of Gake et al., both in our own code, with the film's dielectric constants from perturbation theory in r²SCAN, at Γ in one to three of its cells.", "known_error": "In our tests, mostly on vacancies, H and main-group guests in oxides and nitrides, a site's thermodynamic level in HSE06 moved by 0.05 eV in VASP at the same structures (root mean square), by 0.2 in a cell four times as large, and by 0.2 with 60% more starts, which moved a mean of six sites by 0.1. Most hardly moved, and a few by 1 eV or more. Those starts moved HSE06's vertical levels by 0.4 eV, and formation energies in both HSE06 and r²SCAN by 0.2, apart from two sites in Si₃N₄. Where we compared them, HSE06's gaps of such cells lay from about 1.5 eV under measured ones (SiO₂ and AlN) to about 1 over (Nb₂O₅), so whether a level near an edge is in a real film's gap isn't settled.", "check_against_measurements": "In HSE06, eleven vertical levels in amorphous oxides were 0.9 eV from measured absorption, photoemission and detrapping energies (root mean square), which misses our bar of 0.6, though an absorption also has the attraction that these leave out. The error in a change was 1.2 eV, against 2.1 for predicting none. HSE06's thermodynamic levels in two silicate glasses failed against redox potentials in melts: under 80% of pairs were in order, and changes were worse than predicting none. A melt compensates each charge and these cells don't, and the errors follow the defect's charge, by about 1 eV for each unit.", "definitions": "A level is the Fermi level at which two relaxed charges are equal in energy, whatever barrier lies between them. A vertical level keeps the atoms of its first charge, and has no attraction between electron and hole. Each method's edges are its own highest filled and lowest empty levels of the same cell with nothing added. They can be tail states, and they and the film's own traps can lie on the miscoordinated atoms that a fast quench leaves. U is the level at which a charge gains an electron less that at which it loses one. It is given only at sites where every carrier is on or beside the defect, so its mean needn't be the difference of the mean levels. A carrier counts as spread if under about half of it lies in a sphere of 15 atoms' volume. So small a cell can't hold a shallow, hydrogen-like state. A state with no unpaired electron is spin-restricted. Each method has its own state of each charge, which is the lowest that it found, except that one with a spread carrier has to be 0.7 eV lower to count, and one with a carrier trapped elsewhere 0.5 eV. Charges that weren't tried can be lower, as the film itself can trap further carriers. A bond is any contact within 0.45 Å of the covalent radii's sum that no third atom bridges at over 80°. Formation energies have the Fermi level at the method's own valence edge, and exchange atoms with graphite and O₂ molecules. They leave out what the glass itself gained, where undoing the defect shows a gain. An atom's spin or share is that in its Voronoi cell.", "charges_tried": ["+2", "+1", "0", "−1", "−2"], "site": "1 of 6", "place_angstrom": [7.9, 6.44, 2.11], "bonds_of_the_O_that_was_there_in_r2scan": "Sc at 2.15, Sc at 2.17, Sc at 2.19, Sc at 2.42, Sc at 2.43 Å", "the_host_cells_atoms_by_number_of_bonds_in_r2scan": {"O": {"3": 4, "4": 51, "5": 8}, "Sc": {"5": 5, "6": 28, "7": 9}}, "structure_before_relaxing_made_from_the_r2scan_host": {"lattice_angstrom": [[10.587, -0.174, -0.213], [-0.176, 10.63, -0.289], [-0.214, -0.291, 10.99]], "positions_angstrom": {"O1": [7.48, 3.01, 3.2], "O2": [3.32, 0.96, 7.5], "O3": [-0.55, 3.0, 2.89], "O4": [5.88, 6.0, 7.72], "O5": [9.11, 4.94, 4.16], "O6": [10.63, 7.21, -0.68], "O7": [1.96, 3.74, 3.18], "O8": [6.01, 0.62, 4.4], "O9": [0.87, 6.06, 4.44], "O10": [5.99, 0.37, 7.21], "O11": [0.23, 1.88, 7.98], "O12": [7.01, 1.21, 1.12], "O13": [8.42, 7.66, 8.18], "O14": [2.43, 4.16, 0.59], "O15": [3.97, 6.04, 3.98], "O16": [9.09, 2.67, 5.72], "O17": [1.48, 0.94, 2.59], "O18": [4.4, 0.67, 1.98], "O19": [3.49, 9.2, 10.51], "O20": [4.55, 3.31, 3.71], "O21": [0.5, -0.66, 5.64], "O22": [2.6, 6.56, 9.96], "O23": [5.33, 4.01, 9.64], "O24": [2.89, 8.97, 2.22], "O25": [9.31, 7.38, 5.75], "O26": [5.19, 6.77, 10.14], "O27": [-0.22, 4.79, 1.1], "O28": [3.44, 3.02, 5.84], "O29": [7.9, 5.2, 9.62], "O30": [2.44, 8.06, 5.37], "O31": [6.29, 8.31, 6.71], "O32": [9.21, 9.9, 1.28], "O33": [9.3, -0.58, 9.27], "O34": [10.46, 4.31, 9.16], "O35": [2.51, 6.45, 1.64], "O36": [7.63, 8.29, 3.86], "O37": [5.74, 8.94, 1.67], "O38": [5.2, 6.13, 1.6], "O39": [1.0, 9.9, 7.99], "O40": [2.87, 3.74, 8.76], "O41": [10.04, 1.95, 0.08], "O42": [3.47, 8.77, 7.67], "O43": [2.17, 1.66, -0.06], "O44": [3.41, 0.31, 4.92], "O45": [8.41, 10.31, 6.4], "O46": [7.67, 4.02, 0.64], "O47": [0.85, 4.42, 6.59], "O48": [7.68, 2.36, 9.05], "O49": [4.76, 1.13, 10.14], "O50": [6.19, 9.74, 9.3], "O51": [3.43, 5.86, 6.79], "O52": [4.94, 3.3, 1.1], "O53": [5.1, 8.5, 4.46], "O54": [0.17, 8.19, 3.0], "O55": [0.59, 7.31, 7.88], "O56": [0.76, 9.56, 10.6], "O57": [7.57, 7.7, 10.86], "O58": [9.23, 0.4, 3.84], "O59": [1.06, 2.11, 5.28], "O60": [6.05, 3.31, 6.33], "O61": [6.46, 5.66, 4.92], "O62": [8.41, 4.9, 7.05], "Sc63": [0.43, 0.69, 9.72], "Sc64": [6.79, 9.69, 5.19], "Sc65": [2.12, 2.69, 7.25], "Sc66": [1.84, 8.38, 9.21], "Sc67": [9.62, 8.96, -0.51], "Sc68": [0.35, 4.0, 4.53], "Sc69": [4.34, 7.64, 6.19], "Sc70": [6.87, 6.0, 0.25], "Sc71": [2.42, 10.6, 0.84], "Sc72": [9.07, 3.46, 10.37], "Sc73": [7.63, 3.8, 5.05], "Sc74": [2.07, 7.37, 3.38], "Sc75": [7.68, 0.33, 8.44], "Sc76": [1.48, 6.38, 6.34], "Sc77": [4.59, -0.18, 8.61], "Sc78": [3.7, 4.7, 2.22], "Sc79": [9.48, 6.92, 3.88], "Sc80": [7.75, 8.57, 1.82], "Sc81": [3.38, 2.72, 10.42], "Sc82": [9.91, 3.48, 7.35], "Sc83": [4.92, 1.54, 5.99], "Sc84": [3.99, 7.6, 0.64], "Sc85": [2.63, 2.05, 4.07], "Sc86": [4.37, 9.93, 3.23], "Sc87": [5.88, 6.88, 3.39], "Sc88": [9.96, 0.89, 5.66], "Sc89": [6.76, 4.19, 8.17], "Sc90": [5.75, 2.14, 2.66], "Sc91": [8.86, 1.32, 2.06], "Sc92": [9.84, 8.84, 7.05], "Sc93": [1.0, 2.92, 1.47], "Sc94": [9.56, 6.1, 8.72], "Sc95": [1.3, 5.83, 0.1], "Sc96": [4.56, 4.62, 5.35], "Sc97": [8.75, 4.43, 2.25], "Sc98": [5.46, 10.43, 0.2], "Sc99": [2.15, 9.95, 6.21], "Sc100": [6.19, 2.47, 10.73], "Sc101": [4.03, 5.48, 8.83], "Sc102": [7.51, 6.69, 6.39], "Sc103": [6.52, 7.75, 8.96], "Sc104": [0.09, 10.14, 3.21], "C105": [7.9, 6.44, 2.11]}}, "gap_in_hse06_ev": 5.59, "gap_in_r2scan_ev": 4.3, "levels": [{"charges": "+2/+1", "above_valence_edge_in_hse06_ev": 2.99, "below_conduction_edge_in_hse06_ev": 2.6, "above_valence_edge_in_r2scan_ev": 2.06}, {"charges": "+1/0", "above_valence_edge_in_hse06_ev": 2.98, "below_conduction_edge_in_hse06_ev": 2.61, "above_valence_edge_in_r2scan_ev": 2.34}, {"charges": "0/−1", "above_valence_edge_in_hse06_ev": 3.8, "below_conduction_edge_in_hse06_ev": 1.79, "above_valence_edge_in_r2scan_ev": 2.8}, {"charges": "−1/−2", "above_valence_edge_in_hse06_ev": 3.54, "below_conduction_edge_in_hse06_ev": 2.05, "above_valence_edge_in_r2scan_ev": 2.77}, {"charges": "+2/0", "above_valence_edge_in_hse06_ev": 2.99, "below_conduction_edge_in_hse06_ev": 2.6, "above_valence_edge_in_r2scan_ev": 2.2}, {"charges": "0/−2", "above_valence_edge_in_hse06_ev": 3.67, "below_conduction_edge_in_hse06_ev": 1.92, "above_valence_edge_in_r2scan_ev": 2.79}], "vertical_levels": [{"from_charge": "+1", "to_charge": "+2", "above_valence_edge_in_hse06_ev": 1.32, "below_conduction_edge_in_hse06_ev": 4.27}, {"from_charge": "+1", "to_charge": "0", "above_valence_edge_in_hse06_ev": 4.07, "below_conduction_edge_in_hse06_ev": 1.52}, {"from_charge": "0", "to_charge": "+1", "above_valence_edge_in_hse06_ev": 1.88, "below_conduction_edge_in_hse06_ev": 3.71}, {"from_charge": "−1", "to_charge": "0", "above_valence_edge_in_hse06_ev": 1.84, "below_conduction_edge_in_hse06_ev": 3.75}, {"from_charge": "−1", "to_charge": "−2", "above_valence_edge_in_hse06_ev": 4.48, "below_conduction_edge_in_hse06_ev": 1.11}, {"from_charge": "−2", "to_charge": "−1", "above_valence_edge_in_hse06_ev": 2.58, "below_conduction_edge_in_hse06_ev": 3.01}], "u_by_charge_in_hse06_ev": {"+1": -0.01, "0": 0.82, "−1": -0.27}, "gained_by_the_glass_itself_in_hse06_ev": 0.02, "states_in_hse06": [{"charge": "+2", "unpaired_electrons": 0, "carriers": "on or beside the defect", "lowest_of_the_charges_tried_at_fermi_levels": "below 2.99 eV", "formation_energy_in_r2scan_ev": 3.45, "correction_included_in_hse06_ev": 0.22, "bonds_of_the_added_C": "O at 1.44, O at 1.46, Sc at 2.27, Sc at 2.39 Å", "new_bonds_between_anions": ["O36–C105 at 1.46 Å", "O57–C105 at 1.44 Å"], "other_minima": [{"uncorrected_energy_over_this_in_hse06_ev": 0.06, "unpaired_electrons": 2}, {"uncorrected_energy_over_this_in_hse06_ev": 0.26, "unpaired_electrons": 2}, {"uncorrected_energy_over_this_in_hse06_ev": 0.59, "unpaired_electrons": 0}], "unpaired_electrons_tried_in_either_method": [0, 2], "starts": {"HSE06": 5, "r²SCAN": 16}, "largest_force_ev_per_angstrom": 0.037, "relaxed_positions_of_atoms_that_moved_over_0.15_angstrom": {"O6": [10.79, 7.29, -0.82], "O21": [0.44, -0.64, 5.78], "O23": [5.43, 4.12, 9.72], "O24": [3.06, 8.91, 2.21], "O25": [8.96, 7.64, 5.52], "O26": [5.3, 6.87, 10.15], "O32": [9.21, 10.22, 1.4], "O33": [9.2, -0.63, 9.64], "O36": [7.78, 7.42, 3.05], "O37": [5.74, 9.09, 1.62], "O39": [0.91, 9.83, 8.1], "O45": [8.45, 10.37, 6.7], "O46": [7.77, 3.84, 0.66], "O53": [5.46, 8.54, 4.36], "O54": [0.29, 8.39, 3.03], "O55": [0.49, 7.26, 7.71], "O56": [0.72, 9.56, 10.75], "O57": [8.02, 7.33, 11.81], "O58": [8.6, -0.44, 4.17], "Sc64": [6.88, 9.91, 5.38], "Sc66": [1.67, 8.31, 9.31], "Sc67": [9.71, 8.93, -0.18], "Sc70": [6.76, 5.86, 0.19], "Sc75": [7.68, 0.3, 8.67], "Sc79": [9.69, 6.89, 3.82], "Sc80": [7.63, 9.27, 2.25], "Sc87": [5.8, 6.76, 3.33], "Sc88": [10.04, 0.92, 6.04], "Sc91": [8.82, 1.57, 1.65], "Sc103": [6.4, 7.77, 8.72], "Sc104": [-0.09, 10.25, 3.4], "C105": [8.23, 6.66, 1.89]}}, {"charge": "+1", "unpaired_electrons": 1, "carriers": "on or beside the defect", "formation_energy_in_r2scan_ev": 5.51, "correction_included_in_hse06_ev": 0.09, "bonds_of_the_added_C": "O at 1.41, Sc at 2.34, Sc at 2.41 Å", "new_bonds_between_anions": ["O36–C105 at 1.41 Å"], "atoms_with_most_spin": [{"atom": "C105", "spin": 0.65}, {"atom": "O36", "spin": 0.13, "from_the_added_atom_angstrom": 1.4, "bonds": "C at 1.41, Sc at 2.02, Sc at 2.11, Sc at 2.21 Å"}], "other_minima": [{"uncorrected_energy_over_this_in_hse06_ev": 0.06, "unpaired_electrons": 1}, {"uncorrected_energy_over_this_in_hse06_ev": 2.0, "unpaired_electrons": 1, "carriers": "some trapped elsewhere in the film"}], "unpaired_electrons_tried_in_either_method": [1, 3], "starts": {"HSE06": 3, "r²SCAN": 16}, "largest_force_ev_per_angstrom": 0.018, "relaxed_positions_of_atoms_that_moved_over_0.15_angstrom": {"O3": [-0.59, 2.83, 2.87], "O5": [9.2, 4.81, 4.2], "O6": [10.75, 7.3, -0.8], "O16": [9.03, 2.6, 5.84], "O25": [9.01, 7.63, 5.53], "O36": [7.82, 7.51, 3.22], "O41": [10.2, 2.07, -0.21], "O45": [8.42, 10.36, 6.56], "O53": [5.37, 8.5, 4.42], "O55": [0.52, 7.27, 7.73], "O58": [9.02, 0.18, 4.09], "Sc64": [6.78, 9.89, 5.44], "Sc75": [7.71, 0.36, 8.59], "Sc79": [9.68, 6.78, 3.88], "Sc80": [7.61, 8.68, 1.57], "Sc87": [5.74, 6.76, 3.36], "Sc88": [9.99, 0.88, 5.81], "Sc91": [8.6, 1.28, 2.49], "C105": [7.98, 6.53, 2.22]}}, {"charge": "0", "unpaired_electrons": 0, "carriers": "on or beside the defect", "lowest_of_the_charges_tried_at_fermi_levels": "above 2.99 eV and below 3.67 eV", "formation_energy_in_r2scan_ev": 7.85, "bonds_of_the_added_C": "O at 1.51, Sc at 2.19, Sc at 2.29, Sc at 2.31, Sc at 2.32, Sc at 2.37 Å", "new_bonds_between_anions": ["O36–C105 at 1.51 Å"], "other_minima": [{"uncorrected_energy_over_this_in_hse06_ev": 1.06, "unpaired_electrons": 2}], "unpaired_electrons_tried_in_either_method": [0, 2], "starts": {"HSE06": 3, "r²SCAN": 22}, "largest_force_ev_per_angstrom": 0.013, "relaxed_positions_of_atoms_that_moved_over_0.15_angstrom": {"O5": [9.2, 4.82, 4.22], "O6": [10.75, 7.31, -0.79], "O16": [8.97, 2.58, 5.89], "O25": [9.09, 7.58, 5.57], "O36": [7.75, 7.59, 3.36], "O41": [10.21, 2.07, -0.2], "O53": [5.33, 8.5, 4.43], "O57": [7.64, 7.78, 10.74], "O58": [9.06, 0.21, 4.06], "Sc64": [6.75, 9.86, 5.44], "Sc79": [9.65, 6.8, 3.84], "Sc80": [7.7, 8.65, 1.65], "Sc87": [5.84, 6.72, 3.33], "Sc91": [8.63, 1.3, 2.45], "C105": [7.9, 6.55, 2.27]}}, {"charge": "−1", "unpaired_electrons": 1, "carriers": "on or beside the defect", "formation_energy_in_r2scan_ev": 10.64, "correction_included_in_hse06_ev": 0.09, "bonds_of_the_added_C": "Sc at 2.18, Sc at 2.23, Sc at 2.24, Sc at 2.33, Sc at 2.50 Å", "atoms_with_most_spin": [{"atom": "C105", "spin": 0.71}], "unpaired_electrons_tried_in_either_method": [1], "starts": {"HSE06": 1, "r²SCAN": 14}, "largest_force_ev_per_angstrom": 0.022, "relaxed_positions_of_atoms_that_moved_over_0.15_angstrom": {"O16": [8.96, 2.59, 5.87], "O41": [10.17, 2.03, -0.13], "O54": [0.28, 8.26, 3.09], "O58": [9.16, 0.35, 4.0], "Sc91": [8.7, 1.32, 2.35]}}, {"charge": "−2", "unpaired_electrons": 0, "lowest_of_the_charges_tried_at_fermi_levels": "above 3.67 eV", "formation_energy_in_r2scan_ev": 13.42, "correction_included_in_hse06_ev": 0.36, "bonds_of_the_added_C": "Sc at 2.14, Sc at 2.16, Sc at 2.18, Sc at 2.29, Sc at 2.29 Å", "unpaired_electrons_tried_in_either_method": [0], "starts": {"HSE06": 1, "r²SCAN": 8}, "largest_force_ev_per_angstrom": 0.023, "relaxed_positions_of_atoms_that_moved_over_0.15_angstrom": {"O16": [8.91, 2.56, 5.93], "O36": [7.62, 8.46, 3.88], "O41": [10.17, 2.01, -0.1], "O57": [7.58, 7.83, 10.8], "Sc91": [8.75, 1.36, 2.29]}}]}